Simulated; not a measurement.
{"formula": "KAuPuSe3", "space_group": "Cmcm", "property": "orbital make-up of the electronic states", "method": {"name": "r²SCAN+rVV10, with Löwdin's projections of the states", "program": "our DFT code", "known_error": "In our tests on 61 crystals, our DFT code and VASP agreed within 0.05 eV on a centre and 1 point on a share nine times in ten, but another choice of orbitals often changes a share by 10 to 60% of itself, and typically moves a centre by 0.1 eV, or by 0.3 for an early metal's d and 0.7 for a metal's p."}, "notes": ["Our DFT code projects the states on free atoms' orbitals, made orthogonal by Löwdin's method, and our own script averages over energy, so counts and shares are approximate.", "A shell's centre is the mean energy of the middle 80% of its filled states, over all its element's atoms, and its marks are the means around their 10% and 90% points. Its count includes its share of the bonds, so a formally empty shell has one too.", "Energies are from the valence-band top, and states are counted down to −12 eV, or −17 for K 3p, Pu 6d and Se 4p. A shell may have gaps between its marks, so its centre is a mean and needn't be a level. Weight in a distant band can pull a mark far out, and the centre too.", "In reality the 5f states of Pu are much changed by spin–orbit coupling and by correlation, which are left out, so their figures are only a rough guide.", "The shares of the highest filled and the lowest empty state are means over any states that are degenerate with them. Those within 0.3 eV can differ, since a flatter band nearby can outweigh that state.", "The rest of the states lies in shells that aren't named, such as most elements' outer s, or in no orbital, as between the atoms. Most metals' empty p shells aren't projected on, so their neighbours' counts and shares take in part of that weight.", "The d shell of Pu is wide enough to take in part of the neighbours' states, so its weight in the filled states can be too high.", "These states are calculated without spin–orbit coupling, which would split Au 5d and Se 4p.", "The remaining notes are on the crystal's structure and ground state.", "A partly filled 5f shell has several states in r²SCAN, and a calculation can end in one that is up to 0.1 eV per atom above the lowest, with another gap and another ranking of the magnetic orders.", "r²SCAN puts the filled 5f levels of plutonium too high and the empty ones too low, so the real gap may be much wider than r²SCAN's.", "The ground state leaves out spin–orbit coupling, which may narrow its gap.", "r²SCAN+rVV10 can choose the wrong magnetic order, or give one to a crystal that really has none."], "caution": "The crystal's structure or ground state is in some doubt; see the notes after the results.", "structure": {"cell": {"a": 4.195, "b": 14.262, "c": 10.704}, "sites": [["K", "4c", 0, 0.2505, 0.25], ["Au", "4c", 0, 0.5471, 0.25], ["Pu", "4a", 0, 0, 0], ["Se", "4c", 0, 0.9301, 0.25], ["Se", "8f", 0, 0.3678, 0.542]], "relaxed_in": "r²SCAN+rVV10", "starting_structure": "a calculated one from the Alexandria database"}, "values": {"filled_shells": {"K 3p": {"electrons_per_atom": 6.0, "centre_eV": -13.83, "lower_mark_eV": -13.9, "upper_mark_eV": -13.6}, "Au 5d": {"electrons_per_atom": 9.5, "centre_eV": -3.93, "lower_mark_eV": -4.9, "upper_mark_eV": -1.3}, "Pu 6d": {"electrons_per_atom": 2.5, "centre_eV": null, "lower_mark_eV": null, "upper_mark_eV": -1.3}, "Pu 5f": {"electrons_per_atom": 5.2, "centre_eV": -1.43, "lower_mark_eV": -2.3, "upper_mark_eV": -0.5}, "Se 4p": {"electrons_per_atom": 4.5, "centre_eV": -2.5, "lower_mark_eV": -4.8, "upper_mark_eV": -0.7}}, "shares_within_0.3_eV_of_the_valence_band_top_percent": {"Pu 5f": 59, "Se 4p": 27, "Au 5d": 9, "Pu 6d": 2, "the rest": 2}, "shares_within_0.3_eV_of_the_conduction_band_bottom_percent": {"Pu 5f": 84, "Se 4p": 10, "Au 5d": 2, "Pu 6d": 1, "the rest": 2}, "shares_of_the_highest_filled_state_percent": {"Pu 5f": 80, "Se 4p": 13, "Au 5d": 6, "the rest": 1}, "shares_of_the_lowest_empty_state_percent": {"Pu 5f": 98, "Au 5d": 1, "the rest": 1}}, "ground_state": {"method": "r²SCAN+rVV10", "program": "our DFT code", "energy_above_hull_meV_per_atom": 0, "magnetic_order": "antiferromagnetic", "kind_of_order_is_decided_in_this_method": false}, "notes_on_the_results": {"notes": ["Part of Pu 6d lies far down, among the s bands, which pull its lower mark down to −12.8 eV, and can pull its centre too, which comes out at −4.43 eV, so neither is given as a value.", "The highest energy at which K 3p holds most of the states is −13.70 eV, and the next band begins 0.15 eV above that.", "The remaining notes are on the crystal's structure and ground state.", "The ground state's moments on plutonium are the spins alone, without the orbital moments that spin–orbit coupling brings. The real moments on plutonium, and their order, may be quite different, or they may vanish."]}, "run_times": {"this_property": ["Our DFT code, r²SCAN+rVV10 single point with density of states (24 atoms, 72 k-points, 17×17×17 k-mesh for the density of states, spin-polarised): 16 min on 16 vCPUs (Intel Xeon)."]}}